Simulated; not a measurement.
{"formula": "LiSi2N3", "space_group": "Cmc2_1", "property": "point defect", "of": {"defect": "Si vacancy"}, "method": {"name": "r²SCAN supercell at one k-point, searched from several starting structures in PBEsol, corrected for its size, and set against HSE06's band edges", "program": "VASP 6.6.1, with our DFT code for the band edges and the permittivity, and pydefect 0.10.1 for the correction", "known_error": "This sort of defect wasn't checked systematically, but donors' levels deeper than 0.1 eV were 0.4 eV from measured ones on average, and anion vacancies' 0.6 eV, and localised holes were up to 0.8 eV too deep; formation energies were 0.5 eV off for Schottky and Frenkel pairs, nearly all in halides, and a like calculation of neutral oxygen vacancies was 0.8 eV off."}, "notes": ["Charges from +4 to −4 were calculated, in a supercell of 96 atoms whose images lie 10.6 Å apart. There, at one mean-value k-point, away from Γ, VASP relaxed 77 defect structures with PBEsol, and then, with r²SCAN, the best at each charge that the defect held. A relaxation stops, often at its first step in the second functional, once it is predicted to gain under 4 meV more in the first or 8 meV in the second, and that gain is counted. One that runs out of steps may have up to 50 meV left. The size correction (after Kumagai and Oba) uses a static permittivity of 7.7 to 9.5 by axis.", "At a charge of −2 or above, the vacancy's holes can bond the anions around it in many ways. So further starting structures brought those anions together, or moved one towards the empty site. The most promising new structures, if any, were also relaxed in r²SCAN, and count where it finds them clearly lower. A still lower one isn't ruled out.", "The remaining notes are on the crystal's structure and ground state.", "The gap in r²SCAN is typically 20 to 30% too narrow, by our tests."], "caution": "Some of these results are doubtful; see the notes after them.", "structure": {"cell": {"a": 9.206, "b": 5.286, "c": 4.778}, "sites": [["Li", "4a", 0, 0.159, 0], ["Si", "8b", 0.1658, 0.3366, 0.4875], ["N", "4a", 0, 0.2255, 0.5666], ["N", "8b", 0.1981, 0.3606, 0.126]], "relaxed_in": "r²SCAN", "starting_structure": "a calculated one from the Materials Project"}, "values": {"host_band_gap_eV": 6.51, "stable_charges": null, "transition_levels": [{"charges": "-2/-3", "above_valence_band_eV": null, "below_conduction_band_eV": null}, {"charges": "-3/-4", "above_valence_band_eV": 4.07, "below_conduction_band_eV": 2.43, "kind": "hole localised at the defect"}], "formation_energy_with_fermi_level_at_valence_band_top_eV": {"+1": 6.77, "-2": null, "-3": 14.8, "-4": 18.88}, "formation_energy_with_fermi_level_in_mid_gap_eV": 5.04, "growth_for_these_energies": {"favours_the_defect": "most", "chemical_potentials_from_elements_at_0_K_eV": {"Si": -2.05}, "in_equilibrium_with": ["N₂ gas at 1000 K and 1 bar", "solid Li₂SiN₂ from our own calculations"]}, "opposite_growth": {"chemical_potentials_from_elements_at_0_K_eV": {"Si": 0.0}, "in_equilibrium_with": ["elemental Si"], "adds_to_formation_energy_eV": 2.05}, "unpaired_electrons": {"-3": 1, "-4": 0}, "capture_of_a_carrier": {"charge_before": -3, "captures": "electron", "zero_phonon_line_eV": 2.43, "relaxation_energy_eV": 0.81, "mean_phonon_energy_meV": 92, "huang_rhys_factor": 8.8, "classical_barrier_to_nonradiative_capture_eV": 0.81, "emission_peak_if_radiative_eV": 1.62, "emission_width_at_300_K_eV": 0.66}}, "ground_state": {"method": "r²SCAN", "program": "our DFT code", "energy_above_hull_meV_per_atom": 0, "magnetic_order": "none"}, "notes_on_the_results": {"notes": ["Aligned by the mean electrostatic potential, HSE06's valence-band top lies 0.67 eV below r²SCAN's, and its conduction-band bottom 0.09 eV above r²SCAN's, whose gap is 5.75 eV with the supercell's settings. Unless it is said below, a deep level stays put while those edges move, so its depth changes by that edge's shift.", "At the level (−3/−4) the hole is localised on a single N (one with 3 Li and 1 Si neighbours). Its energy is taken from the orbital that it empties, in the distorted cell with that orbital filled, since r²SCAN would spread it out, and moves with the valence-band top from r²SCAN to HSE06.", "At a charge of −4, one Li atom nearby moves 2.9 Å, into the empty site, and then has 4 N at 1.87 to 1.98 Å. At a charge of +1, with one unpaired electron and 45% of the atoms' spin on one Si, one N atom nearby moves 1.9 Å, into the empty site, and then has 3 N at 1.50 to 1.59 Å. At a charge of −3 the defect has the localised hole. 72% of its orbital is on one N, with 8% on another N and 7% on one Li nearby. The first N's bond to Si, of 1.60 Å, lengthens by 0.06 Å, and its 3 bonds to Li, of 1.87 Å, lengthen by between 0.07 and 0.10 Å.", "At a charge of −3 the defect can capture an electron from the conduction-band bottom, which frees 2.43 eV. The atoms then move, by 1.0 amu^½ Å in mass-weighted distance, and give 0.81 eV to phonons, so the emission peaks at 1.62 eV. Of that relaxation, 0.24 eV is the correction for the cell's size, mostly for the ions' polarisation beyond it. The motion and its forces are only those within the cell. By the forces that set off that motion, the phonons' mean energy is 92 meV, and so the Huang–Rhys factor is 8.8. That makes the band 0.64 eV wide at half its height in the cold, and 0.66 eV at 300 K. The two states' parabolas cross 0.81 eV up, which is the classical barrier to capture without light. Any error in HSE06's gap passes into these energies. Stiff modes rule the phonons' mean energy, so the Huang–Rhys factor is a lower bound. The electron is taken from its band's edge, though by this method it first traps itself in this crystal, by 0.60 eV, which would lower the zero-phonon line by as much. In our tests in GaN, this method's emission peaks were 0.15 to 0.9 eV too low.", "These further numbers aren't settled. States at a charge of +4, +3, +2, −1 and −2 aren't counted, since this method can't put a further, loosely held hole on the same footing as the trapped first one. If they are counted, then by r²SCAN's own states, at +4, +3, +2, +1, 0, −1, −2, −3 and −4, without the trapped one, (+4/+3) lies 0.18 eV above the valence-band top, (+3/+2) lies 0.61 eV above the valence-band top, the metastable (−1/−2) lies 1.55 eV above the valence-band top, (+2/+1) lies 1.67 eV above the valence-band top, (+1/−2) lies 1.97 eV above the valence-band top and (−2/−3) lies 2.44 eV above the valence-band top.", "The closed shell at a charge of 0 came out unstable beside a stable open one, from whose structure it wasn't started. So a lower form or spin of it may have been missed, and its energy and levels aren't settled. With the Fermi level at the conduction-band bottom, Li on Si's site and a distant vacancy of Li together cost 1.9 eV less, so there this vacancy may turn into such a pair. By this method a hole also traps itself in the perfect crystal, by 0.36 eV, so no more than the rest of its depth binds it to the defect. Whether a charge more positive than −2 is stable isn't known, since that turns on an energy that this method can't give.", "These numbers aren't settled, and are only for information. The charges that came out stable are +1, −3 and −4. With the Fermi level at the valence-band top, the formation energy came out at 9.32 eV at a charge of 0 and 14.55 eV or less at −2. A bound isn't a run's energy, but that of the next charge with a weakly bound carrier added. Counted from the valence-band top, the runs put the level (+1/−3) at 2.01 eV.", "N₂ is taken as no richer than at 1000 K and 1 bar, and all else is at 0 K. With the Fermi level less than 1.79 eV below the conduction-band bottom its energy is below zero, so it would form until it had pushed the Fermi level back.", "The size correction reaches 4.7 eV, so the energy at a charge of −4 is less sure. At a charge of −4 it has in effect become Li on Si's site beside a vacancy of Li. At a charge of +1 it has in effect become N on Si's site beside a vacancy of N. No barrier to that change was calculated, so a plain vacancy may persist, with other levels. Only the nearest neighbours are listed, so longer bonds may be left out. HSE06 often makes so wide a gap too narrow, by a few tenths of an eV or, in the widest, by over 2 eV, so levels may lie further from one edge or both than is given, and one just inside the true gap may be missed. The edges' error also passes into the formation energies of charged states, and of those with a shallow or localised carrier."]}, "run_times": {"this_property": ["Our DFT code, r²SCAN single point (12 atoms, 96 k-points): 4 s on 4 vCPUs (Intel Xeon 6975P-C).", "Our DFT code, HSE06 single point with band energies (12 atoms, 48 k-points, bands at 6 k-points): 32 s on 16 vCPUs (AMD EPYC).", "Our DFT code, r²SCAN single point with band energies (12 atoms, 216 k-points, bands at 4 k-points): 13 s on 4 vCPUs (Intel Xeon).", "Our DFT code, r²SCAN DFPT Γ-point phonons, permittivity and Born charges with their ground state (12 atoms, 96 k-points, further k-points of its own for the field's response): 46 s on 4 vCPUs (Intel Xeon 6975P-C).", "pydefect, finite-size charge corrections, 74 runs: 2 to 4 s each on 4 vCPUs, summing to 2.6 min.", "Its runs, timed or not, include those on the perfect crystal, and any on an element, but not those behind its hull of competing phases."]}}